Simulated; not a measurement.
{"property": "adsorption energy", "adsorbate": "H2O", "adsorbate_name": "water", "adsorbate_formula": "H2O", "surface": "α-cristobalite SiO₂(101) with 4.9 single silanols per nm²", "series": ["Adsorption of the hydrides of C, N, O and F on α-cristobalite SiO₂(101) with 4.9 single silanols per nm², changing the element", "Adsorption of the hydrides of group 16 on α-cristobalite SiO₂(101) with 4.9 single silanols per nm², changing the element", "Adsorption of water and the alcohols, ROH, on α-cristobalite SiO₂(101) with 4.9 single silanols per nm², changing the group R", "Adsorption of OHx on α-cristobalite SiO₂(101) with 4.9 single silanols per nm², changing the number of H", "Adsorption of oxidants on α-cristobalite SiO₂(101) with 4.9 single silanols per nm², changing the oxidant", "Adsorption of H2O on hydroxylated crystalline oxides, changing the oxide", "Adsorption of H2O on hydroxylated SiO₂, changing its form and face", "Adsorption of H2O on the metals, nitrides and oxides that meet in selective deposition, changing the surface", "Adsorption of H2O on α-cristobalite SiO₂(101), changing how the surface is ended"], "definition": "The energy of the slab with one adsorbate, less those of the relaxed clean slab and the free adsorbate, so that a negative one means binding. It has no zero-point, thermal or spin–orbit term.", "method": "Plane-wave PAW DFT, with a dipole correction and Gaussian smearing of 0.01 eV, extrapolated to none. r²SCAN+rVV10 relaxed the slabs at a cutoff of 570 eV with the Γ point. rev-vdW-DF2, RPBE-D3, HSE06-D3 and ωB97M-V are self-consistent single points on those structures, at 510 eV (570 for ωB97M-V). D3 is the dftd3 library's, with zero damping for RPBE and Becke–Johnson damping for HSE06. The free adsorbate is in a box, at Γ. The DFT code's cutoffs are the middle of a smooth edge, and its single points have its search for lower electronic states. The slab's runs have no spin, and that with the adsorbate was tested for a magnetic state.", "slab": "The slab was cut from the bulk crystal, with two sheets of tetrahedra. Its lowest layers are held at the bulk's places, and their cut bonds are capped with H. Its top was annealed with the learned potential PET-MAD-S 1.6, and r²SCAN+rVV10 then chose among several forms. Its cell has 64 O, 32 Si and 16 H, and one adsorbate on one side, which is 0.61 per nm².", "search": "The learned potential PET-MAD with D3 proposed poses from 80 starts and 24 further moves. DFT took a few steps in 10 trials, and went on to relax 4. The search was for the whole molecule, and didn't look for its reactions, whose products may lie much lower. Starts were put in contact, so a barrier may lie between the gas and a structure here.", "known_errors": "Against 14 measured energies of small molecules on hydroxylated silica, r²SCAN+rVV10 failed our check. It missed them by 0.51 eV on average (95% of their mean), mostly binding too strongly, and changes between like cases by 0.30 eV (326%). The other methods' errors in the energies were 83% in rev-vdW-DF2, 78% in RPBE-D3, 101% in HSE06-D3 and 93% in ωB97M-V. All but one of those cases set a powder against the best site of a small patch of glass, which has deep hollows and strained Si. They leave out additions across a Si–O bond, by a rule made after the first results. On quartz, the one crystal, r²SCAN+rVV10's error was 5%. In 76 adsorptions of molecules on silicon and, less often, its oxide and nitride, mostly weak ones, the mean differences from our values corrected to CCSD(T) were 8% (0.05 eV) for r²SCAN+rVV10, 10% for rev-vdW-DF2, 12% for ωB97M-V, 15% for RPBE-D3 and 17% for HSE06-D3. In 70 random cases, two searches that were at least as thorough as this one differed by over 0.05 eV in five (by up to 1.2 eV, or about 50%), and in a sixth only one of them found a minimum with the molecule whole. So a lower structure is missed in a few per cent or more. In 25 cases, 1.3 to 2 times the area moved the energy by 0.02 eV on average (1%), and 0.19 at most. In 27 cases on nine crystalline faces, a slab half as thick again moved it by 0.01 eV on average (1%) and 0.08 at most, but on rutile TiO₂(110) the thickness moved it by up to 0.3 eV (12%).", "adsorption_energy_eV": {"r²SCAN+rVV10": -0.74, "rev-vdW-DF2": -0.69, "RPBE-D3": -0.58, "HSE06-D3": -0.72, "ωB97M-V": -0.68}, "agreement": "The 5 functionals agree on the sign. They span 0.16 eV, or 22% of r²SCAN+rVV10's value.", "log10_of_the_desorption_rate_per_s": {"about": "Only an estimate, which takes the binding energy for the barrier. Its prefactor of 1e15 per second is assumed, and could be off by two or three powers of ten. Each 0.1 eV of error in the energy is about another, and r²SCAN+rVV10 mostly binds too strongly, so the true rate is probably higher, and may lie outside the range. A reaction may come first.", "150 °C": {"r²SCAN+rVV10": 6, "range_over_the_functionals": [6, 8]}, "300 °C": {"r²SCAN+rVV10": 8, "range_over_the_functionals": [8, 10]}}, "in_r²SCAN+rVV10": {"geometry": {"about": "A bond here is a distance within 0.4 Å of the sum of two covalent radii, or 0.3 Å with H.", "binding": "No atom of it is within bonding distance of the surface. It donates 1 hydrogen bond and accepts 2 hydrogen bonds.", "hydrogen_bonds_ang": [{"adsorbate O–H···O": 1.8}, {"surface O–H···O": 1.8}, {"surface O–H···O": 1.85}], "height_of_its_lowest_O_over_the_outermost_O_ang": 0.98, "its_most_changed_bonds_free_and_adsorbed_ang": {"O–H": [[0.96, 0.981], [0.96, 0.961]]}, "largest_move_in_the_slab_but_for_H_ang": {"O": 0.45}, "shortest_distance_to_its_periodic_images_ang": 12.1}, "parts_of_the_energy_eV": {"straining_the_slab": 0.24, "straining_the_adsorbate": 0.01, "joining_the_two_in_those_shapes": -0.99}, "rVV10's_term_within_the_whole_eV": -0.07, "bader_charges_e": {"net_on_the_adsorbate's_atoms": 0.02, "at_its_closest_bonds_before_and_after": {"adsorbate H (which had bonds to 1 O)": [0.57, 0.64], "surface O (which had bonds to 1 H and 1 Si)": [-1.46, -1.45], "surface H (which had bonds to 1 O)": [0.62, 0.65], "adsorbate O (which had bonds to 2 H)": [-1.14, -1.21]}}, "dipole_of_the_free_adsorbate_debye": 1.84, "shift_of_the_vacuum_level_on_adsorption_eV": -0.32, "vibrations": {"about": "Harmonic and unscaled. The slab is fixed. Modes against the surface are rough, and those under 100 cm⁻¹ aren't listed.", "free_per_cm": [3914, 3808, 1639], "adsorbed_per_cm": [3852, 3454, 1656, 722, 484, 348, 202, 167, 145], "change_of_zero_point_energy_on_adsorption_eV": 0.1}, "other_relaxed_structures": [{"binding": "No atom of it is within bonding distance of the surface. It accepts 1 hydrogen bond.", "energy_from_the_same_zero_eV": -0.52}], "structure": {"about": "In Å, from the slab's nearest atom, with z along the outward normal.", "cell_ang": [[12.857, 0.0, 0.0], [-2.052, 12.692, 0.0], [0.0, 0.0, 25.0]], "adsorbate": ["O -1.76 1.69 1.29", "H -1.24 0.99 0.85", "H -1.70 1.51 2.24"], "nearest_atoms_of_the_slab": ["O 0.00 0.00 0.00", "H -0.71 3.04 0.72", "H -3.15 2.66 0.56", "H 0.90 0.19 0.30", "O -0.04 3.68 0.43", "O -3.69 3.20 -0.04", "O -3.02 1.18 -1.61", "Si -0.14 -0.60 -1.52", "O -1.67 -1.00 -1.78", "Si -3.86 2.56 -1.52", "Si -3.15 -0.38 -2.01", "O 0.40 0.50 -2.58"]}}, "orbital_levels_from_the_vacuum_eV": {"about": "A thin slab's edges differ from a thick crystal's, and may be those of either face. An empty level within 1.2 eV of the vacuum is left out.", "r²SCAN+rVV10": {"clean_slab_over_the_whole_zone": {"highest_filled": -8.31, "lowest_empty": -1.59}, "free_adsorbate": {"highest_filled": -7.59}, "with_the_adsorbate_on_the_mesh": {"highest_filled": -7.83, "lowest_empty": -1.29, "shares_of_those_on_the_adsorbate": [0.0, 0.07]}}, "HSE06": {"clean_slab_over_the_whole_zone": {"highest_filled": -9.17, "lowest_empty": -1.4}, "free_adsorbate": {"highest_filled": -8.68}, "with_the_adsorbate_on_the_mesh": {"highest_filled": -8.75, "shares_of_those_on_the_adsorbate": [0.0]}}}, "runs_below": "They are those on the slab with its adsorbate, and any that ran out of memory. The references' had like inputs, and are left out with their warnings. The first steps were stopped after six on purpose, which the DFT code can call a failure.", "run_times": ["search for poses with the learned potential PET-MAD-S 1.6.0 and D3 (115 atoms): 1,205 s on 16 vCPUs (AMD EPYC).", "r²SCAN+rVV10 first steps from several poses in the DFT code, 3 runs (115 atoms): 152 to 323 s each on 8 vCPUs (AMD EPYC).", "r²SCAN+rVV10 relaxation, 2 runs (115 atoms): 84 to 213 s each on 8 vCPUs (AMD EPYC).", "r²SCAN+rVV10 forces at displaced structures, for vibrations, in the DFT code (115 atoms): 453 s on 8 vCPUs (AMD EPYC).", "r²SCAN+rVV10 single point, 3 runs (115 atoms): 113 to 169 s each on 8 vCPUs (AMD EPYC).", "rev-vdW-DF2 and RPBE single points (115 atoms): 36 s on 8 vCPUs (AMD EPYC).", "HSE06 single point (115 atoms): 12 s on one H100.", "ωB97M-V single point (115 atoms): 17 s on one H100."]}